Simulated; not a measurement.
{"formula": "TaNiIrAl", "space_group": "F-43m", "property": "Bader charges", "method": {"name": "r²SCAN, with Bader's analysis of the density", "program": "our DFT code", "known_error": "In our tests on over 100 crystals, our DFT code's and VASP's mean charges of an element differed by 0.01 e in the median, and by about 0.3 e at most, in perchlorates, where our DFT code's match a calculation with all the electrons."}, "notes": ["A Bader charge is not an oxidation state: in a salt it's usually smaller, and in an alloy it also counts how the atoms share the space.", "Our own script averages the atoms' charges, and gives any maximum of the density on a bond between two like atoms of a non-metal or metalloid to those atoms.", "Electrons between the atoms, as in an electride, count as an atom's unless the density has a maximum there.", "The values leave out spin–orbit coupling.", "The remaining notes are on the crystal's structure and ground state.", "r²SCAN can give a metal moments that are too large, or that the real one lacks, and can choose the wrong order."], "values": {"mean_charges_e": {"Ta": 1.44, "Ni": -0.57, "Ir": -2.76, "Al": 1.9}, "mean_basin_volumes_Å3": {"Ta": 12.8, "Ni": 13.4, "Ir": 24.9, "Al": 6.0}}, "structure": {"cell": {"a": 6.114}, "sites": [["Ta", "4a", 0, 0, 0], ["Ni", "4c", 0.25, 0.25, 0.25], ["Ir", "4d", 0.75, 0.75, 0.75], ["Al", "4b", 0.5, 0.5, 0.5]], "relaxed_in": "r²SCAN", "starting_structure": "a calculated one from the Alexandria database"}, "ground_state": {"method": "r²SCAN", "program": "our DFT code", "energy_above_hull_meV_per_atom": 82, "magnetic_order": "ferromagnetic"}, "run_times": {"this_property": ["Our DFT code, r²SCAN single point with Bader charges (4 atoms, 15×15×15 k-mesh, spin-polarised): 72 s on 4 vCPUs (Intel Xeon)."]}}